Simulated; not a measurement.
{"formula": "MoMnIrSi", "space_group": "F-43m", "property": "magnetic moments under pressure", "method": {"name": "r²SCAN, from cells of slightly less and more volume with the shape and atoms relaxed, at 0 K", "program": "dft", "known_error": "In our tests of r²SCAN on three strongly magnetic metals, the net moment's fall with pressure was within 12% of the measured one in two of them, but three times too small in YFe₂, and in 29 crystals whose d ln m/d ln V was 1 or more, another meta-GGA found no magnetic order in half, and typically differed by a factor of two in the rest."}, "notes": ["The values leave out spin–orbit coupling.", "The remaining notes are on the crystal's structure and ground state.", "r²SCAN can give a metal moments that are too large, or that the real one lacks, and can choose the wrong order."], "structure": {"cell": {"a": 5.986}, "sites": [["Mo", "4a", 0, 0, 0], ["Mn", "4c", 0.25, 0.25, 0.25], ["Ir", "4b", 0.5, 0.5, 0.5], ["Si", "4d", 0.75, 0.75, 0.75]], "relaxed_in": "r²SCAN", "starting_structure": "a calculated one from the Alexandria database"}, "values": {"log_moment_slope_with_log_volume": 1.75, "hydrostatic_bulk_modulus_GPa": 237}, "ground_state": {"method": "r²SCAN", "program": "dft", "energy_above_hull_meV_per_atom": 96, "magnetic_order": "ferrimagnetic"}, "notes_on_the_results": {"notes": ["With 2% less and more volume (steps of 0.02 in ln V), and the shape and atoms relaxed, in the same magnetic order, the pressure changes by +4.98 and −4.51 GPa, which is a bulk modulus of 237 GPa.", "The integral of the spin density's size, which is 1.11 μB per atom, changes by −3.50% when squeezed and by +3.50% when stretched, so d ln m/d ln V is 1.75. The net moment changes by +0.005 and −0.003 μB per formula unit."]}, "run_times": {"this_property": ["r²SCAN relaxation in a fixed cell, 3 runs (4 atoms, 16×16×16 k-mesh, spin-polarised, 1 step): 4 to 10 s each on 16 vCPUs, summing to 24 s."]}}